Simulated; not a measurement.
{"formula": "Ba2InGe", "space_group": "Amm2", "property": "Bader charges", "method": {"name": "r²SCAN, with Bader's analysis of the density", "program": "our DFT code", "known_error": "In our tests on over 100 crystals, our DFT code's and VASP's mean charges of an element differed by 0.01 e in the median, and by about 0.3 e at most, in perchlorates, where our DFT code's match a calculation with all the electrons."}, "notes": ["A Bader charge is not an oxidation state: in a salt it's usually smaller, and in an alloy it also counts how the atoms share the space.", "Our own script averages the atoms' charges, and gives any maximum of the density on a bond between two like atoms of a non-metal or metalloid to those atoms.", "Electrons between the atoms, as in an electride, count as an atom's unless the density has a maximum there."], "caution": "The crystal's structure or ground state is in some doubt; see the notes after the results.", "values": {"mean_charges_e": {"Ba": 1.16, "In": -0.87, "Ge": -1.46}, "mean_basin_volumes_Å3": {"Ba": 33.2, "In": 41.3, "Ge": 41.6}}, "structure": {"cell": {"a": 4.577, "b": 5.127, "c": 12.727}, "sites": [["Ba", "2a", 0, 0, 0], ["Ba", "2b", 0.5, 0, 0.2778], ["In", "2a", 0, 0, 0.6997], ["Ge", "2b", 0.5, 0, 0.5682]], "relaxed_in": "r²SCAN", "starting_structure": "a guess, made by putting other elements into a known structure and scaling its cell"}, "ground_state": {"method": "r²SCAN", "program": "our DFT code", "energy_above_hull_meV_per_atom": 28, "magnetic_order": "ferromagnetic", "kind_of_order_is_decided_in_this_method": false}, "notes_on_the_results": {"notes": ["The remaining notes are on the crystal's structure and ground state.", "Another structure of this formula, one from Alexandria in space group P2_1/m, lies 6 meV per atom below the crystal.", "The magnetic order is undecided, since no order with opposed spins was tried. DFT often gives a metal weak moments that the real one lacks, so this one's may not be real."]}, "run_times": {"this_property": ["Our DFT code, r²SCAN single point with Bader charges (4 atoms, 1,408 k-points, spin-polarised): 56 s on 16 vCPUs (AMD EPYC)."]}}